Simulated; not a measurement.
{"formula": "MnHP2O7", "space_group": "P2_1/c", "property": "refractive index and optical absorption", "method": {"name": "r²SCAN+U by independent particles, moved to HSE06's gap, without excitons, local fields, phonons or spin–orbit coupling", "program": "dft", "known_error": "We have no test on magnets, and in our tests on 54 other crystals with direct gaps over 1.2 eV, it missed the refractive index measured below the gap by 3% on average."}, "notes": ["In a magnet one shift for all transitions is crude, and those within an ion's own shell, which colour many such crystals, are missing.", "The onsets share the error of HSE06's gap. In our tests on 44 magnetic insulators of 3d metals, HSE06 missed the measured gap, mostly an edge of absorption, by 0.7 eV on average, and was usually too wide.", "The remaining notes are on the crystal's structure and ground state.", "In our tests on oxides, the gap in r²SCAN with a U missed measured ones by 0.5 eV on average, and was about as often too wide as too narrow.", "r²SCAN+U can choose the wrong magnetic order, or give one to a crystal that really has none."], "structure": {"cell": {"a": 4.943, "b": 12.65, "c": 8.598, "beta": 113.48}, "sites": [["Mn", "4e", 0.133, 0.1265, 0.0059], ["H", "4e", 0.4835, 0.1708, 0.609], ["P", "4e", 0.1777, 0.6762, 0.2415], ["P", "4e", 0.4024, 0.0377, 0.7516], ["O", "4e", 0.0762, 0.1499, 0.2084], ["O", "4e", 0.0915, 0.7486, 0.5929], ["O", "4e", 0.1904, 0.0999, 0.8035], ["O", "4e", 0.254, 0.5694, 0.1652], ["O", "4e", 0.3065, 0.5123, 0.5974], ["O", "4e", 0.4534, 0.0916, 0.6063], ["O", "4e", 0.4586, 0.709, 0.388]], "relaxed_in": "r²SCAN+U (U = 1.7 eV on Mn)", "starting_structure": "a measured one from the Crystallography Open Database"}, "values": {"refractive_index_at_long_wavelengths": 1.7, "electronic_permittivity": 2.9, "refractive_index_at_589_nm": 1.73, "refractive_index_at_589_nm_by_polarisation": {"at 34° from a": 1.67, "along b": 1.72, "at 11° from c": 1.8}, "birefringence_at_long_wavelengths": 0.11, "birefringence_at_589_nm": 0.13, "abbe_number": 31, "onset_of_direct_absorption_at_1_per_μm_eV": 3.79, "onset_above_band_gap_eV": 0.03, "onset_of_direct_absorption_at_10_per_μm_eV": 4.25, "direct_absorption_at_589_nm_per_μm": 0, "efficiency_of_an_ideal_solar_cell_0.5_μm_thick_by_direct_absorption_percent": 0.3}, "ground_state": {"method": "r²SCAN+U", "program": "dft", "energy_above_hull_meV_per_atom": 0, "magnetic_order": "antiferromagnetic"}, "notes_on_the_results": {"notes": ["Every transition is moved up by 1.59 eV, which makes the least direct gap 3.76 eV, as in HSE06. That is also its band gap.", "The transition across r²SCAN+U's least direct gap is forbidden or nearly so: its Kane energy 2|p|²/m is under 0.01 eV. No transition at that point up to 3.0 eV higher has a mean Kane energy of 1 eV.", "The polarisations' onsets lie close together: their spread, from where one reaches 1 per μm to where all do, is 0.03 eV.", "Up to 11 eV, the mean ε₂, smoothed by 0.1 eV, has peaks of 1.3 at 4.4 eV, 1.4 at 5.9 eV and 1.3 at 7.1 eV."]}, "run_times": {"this_property": ["HSE06 single point with band energies (88 atoms, 4 k-points, bands at 7 k-points, spin-polarised): 3.4 min on 32 vCPUs (Intel Xeon).", "r²SCAN+U single point with independent-particle optics (88 atoms, 48 k-points, 267 empty bands, k·p interpolation between the k-points, spin-polarised): 95 min on 32 vCPUs (AMD EPYC).", "r²SCAN+U single point with independent-particle optics (88 atoms, 48 k-points, 1 k-point for the optics, 157 empty bands, spin-polarised): 6.6 min on 16 vCPUs (AMD EPYC).", "Together these used 54 vCPU-hours."]}}